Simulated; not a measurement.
{"formula": "InP", "space_group": "F-43m", "property": "point defect", "of": {"defect": "interstitial Zn"}, "method": {"name": "DD-RSH-CAM supercell at one k-point, with the atoms relaxed from where r²SCAN+rVV10 left them after a search in PBEsol, and corrected for its size, with r²SCAN+rVV10's changes of energy in a larger supercell of 128 atoms", "program": "VASP 6.6.1, with our DFT code for the band gap and the permittivities, and pydefect 0.10.1 for the correction", "known_error": "This sort of defect wasn't checked systematically, but donors' levels deeper than 0.1 eV were 0.4 eV from measured ones on average, and anion vacancies' 0.2 eV; those tests had no larger supercell and no relaxation in the hybrid. This method failed a later check on impurities of many sorts, though it would have passed without the cases in Ge. It missed 6 of 24 measured levels, and we allowed at most a fifth. With each missed one put at a band edge, it was off by 19% of the gap on average, and a guess of mid-gap by 28%. That leaves out 82 more, which it hadn't settled or hadn't been run for. Of the 17 in hosts other than Ge it missed 3, and was off by 14%, against that guess's 25%."}, "notes": ["Charges from +2 to 0 were calculated, in a supercell of 54 atoms whose images lie 12.5 Å apart. There, at one mean-value k-point, away from Γ, VASP relaxed eight defect structures with PBEsol, and then, with r²SCAN+rVV10, the best at each charge that the defect held. A relaxation stops, often at its first step in the second functional, once it is predicted to gain under 4 meV more in the first or 8 meV in the second, and that gain is counted. One that runs out of steps may have up to 50 meV left. The size correction (after Kumagai and Oba) uses a static permittivity of 12.5.", "Only its likeliest places were calculated, so a lower one may have been missed. Only the nearest neighbours are listed, so longer bonds may be left out."], "caution": "Some of these results are doubtful; see the notes after them.", "values": {"host_band_gap_eV": 1.46, "stable_charges": null, "transition_levels": [{"charges": "+2/+1", "above_valence_band_eV": null, "below_conduction_band_eV": null}, {"charges": "+1/0", "above_valence_band_eV": null, "below_conduction_band_eV": null}]}, "structure": {"cell": {"a": 5.886}, "sites": [["In", "4a", 0, 0, 0], ["P", "4c", 0.25, 0.25, 0.25]], "relaxed_in": "r²SCAN+rVV10", "starting_structure": "a measured one from the Crystallography Open Database"}, "ground_state": {"method": "r²SCAN+rVV10", "program": "our DFT code", "energy_above_hull_meV_per_atom": 0, "magnetic_order": "none"}, "notes_on_the_results": {"notes": ["VASP then relaxed the perfect cell and four of the defect's structures in DD-RSH-CAM, on the same lattice but without dispersion forces. The perfect cell's atoms hardly moved. The valence-band top is the perfect cell's highest level, moved by r²SCAN's step from its k-point to the true top, and the gap of 1.5 eV is DD-RSH-CAM's by our DFT code. DD-RSH-CAM's share of exact exchange falls from 100% at short range to 10% at long range, which is the inverse of the crystal's electronic permittivity, and is half way between at 0.4 Å.", "With r²SCAN+rVV10, VASP also relaxed the states that are stable or nearly so in a larger supercell, of 128 atoms whose images lie 16.6 Å apart, and corrected them likewise. That changed their energies by −0.06 eV at +2, +0.06 eV at +1 and +0.04 eV at 0. DD-RSH-CAM wasn't run in that cell, and its energies at those charges are given the same changes. A still larger cell might move a level by up to as much again, either way.", "As the Fermi level rises through the gap, the defect's charge seems to go from +2 to +1, then 0. (+2/+1) isn't settled: at a charge of +1, the study in r²SCAN, with self-interaction taken out, traps its electron, and the hybrid binds it less than that study does, and by under 0.6 eV if at all, starting from a structure from that study. (+1/0) isn't settled: at a charge of +1, the study in r²SCAN, with self-interaction taken out, traps its electron, and the hybrid binds it less than that study does, and by under 0.6 eV if at all, starting from a structure from that study. It isn't known whether the defect can turn negative.", "Counting from the valence-band top, the study from r²SCAN+rVV10's energies, in HSE06's gap of 1.4 eV, has (+2/+1) at 1.05 eV; (+1/0) not settled. That puts (+2/+1) 0.36 eV below HSE06's conduction-band bottom. That study's energy at a charge of +1 isn't plain r²SCAN's, whose self-interaction tends to spread a carrier. The trapped electron's energy is taken from its orbital, as calculated in the same structure without that carrier. Not all of that study's levels are settled.", "At a charge of +2, it has 4 P at 2.49 to 2.52 Å.", "The defect's own relaxation in DD-RSH-CAM gained 0.01 eV at +2 and 0.01 eV at 0. With self-interaction taken out, the study in r²SCAN traps an electron 0.36 eV from the conduction-band bottom, at a charge of +1. Methods can differ by half an eV or more on such a carrier, even on one structure.", "These further numbers aren't settled. A state at a charge of +1 isn't counted, since a carrier is bound less than in r²SCAN with its self-interaction taken out. If it is counted, then by DD-RSH-CAM's own states, at +2, +1 and 0, (+2/+1) lies 0.05 eV below the conduction-band bottom, and (+1/0) lies 0.33 eV inside the conduction band.", "This defect has settled charges or levels only in r²SCAN+rVV10, so no other functional confirms them.", "Across a series of dopants between the atoms in this crystal, r²SCAN+rVV10, HSE06 and DD-RSH-CAM agree on the trend of the levels that all three give as values. Among 13 dopants, 31 pairs of those levels have the same charges and lie at least 5% of the gap apart in some functional, and all three put 31 of these pairs in the same order. That leaves out any level that one of them doesn't settle, on which they may agree less. On whether a dopant can turn positive, negative, both or neither anywhere in the gap, they agree for 12 of the 13 whose stable charges all three give.", "The remaining notes are on the crystal's structure and ground state.", "At its size, the gap in r²SCAN+rVV10 is typically 20 to 40% too narrow, by our tests, and can be under half the real one."]}, "run_times": {"this_property": ["Our DFT code, r²SCAN DFPT permittivity and Born charges with their ground state (2 atoms, 432 k-points, 2,000-point k-mesh for the density and further k-points of its own for the field's response): 9 s on 4 vCPUs (Intel Xeon).", "Our DFT code, RPA@r²SCAN dielectric matrix at one q-point with its ground state (2 atoms, 2×2×2 k-mesh, 458 empty bands, 150 eV screening cutoff): 2 s on 4 vCPUs (AMD EPYC).", "Our DFT code, DD-RSH-CAM single point (2 atoms, 7×7×7 k-mesh): 8 s on 16 vCPUs (AMD EPYC).", "Our DFT code, DD-RSH-CAM's screened stand-in single point with band energies (2 atoms, 7×7×7 k-mesh, bands at 2 k-points): 17 s on 16 vCPUs (AMD EPYC).", "Our DFT code, r²SCAN single point, 2 runs (2 atoms): 2 s (6×6×6 k-mesh) and 3 s (9×9×9 k-mesh) on 4 vCPUs (Intel Xeon).", "Our DFT code, r²SCAN single point with band energies, 3 runs (2 atoms): from 4 s (7×7×7 k-mesh, bands at 4 k-points) to 7 s (6×6×6 k-mesh, bands at 45 k-points) on 4 vCPUs, summing to 17 s.", "Our DFT code, HSE06 single point with band energies (2 atoms, 7×7×7 k-mesh, bands at 2 k-points): 11 s on 16 vCPUs (AMD EPYC).", "Our DFT code, r²SCAN DFPT Γ-point phonons, permittivity and Born charges with their ground state (2 atoms, 432 k-points, 2,000-point k-mesh for the density and further k-points of its own for the field's response): 14 s on 4 vCPUs (AMD EPYC).", "pydefect, finite-size charge corrections, 19 runs: 2 to 4 s each on 4 vCPUs (Intel Xeon), summing to 46 s.", "Its runs, timed or not, include those on the perfect crystal, and the semilocal search for the defect's structures."]}}